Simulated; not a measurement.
{"formula": "Sr2CdIrO6", "space_group": "P2_1/c", "property": "altermagnetism and spin splitting", "method": {"name": "r²SCAN", "program": "dft", "known_error": "Its classing of a given order agreed with a second analysis for all 137 antiferromagnets in our tests, so it is as sure as the calculated order and structure."}, "notes": ["These values belong to the calculated collinear order, which may well not be the real one, and another order would have others.", "The values leave out spin–orbit coupling.", "The remaining notes are on the crystal's structure and ground state.", "With spin–orbit coupling a gap in r²SCAN is usually too narrow, so it needn't be nearer the real one than the gap without.", "The magnetic orders were compared without spin–orbit coupling, which is strong on Ir, and can change which is lowest.", "r²SCAN can choose the wrong magnetic order, or give one to a crystal that really has none."], "caution": "The crystal's structure or ground state is in some doubt; see the notes after the results.", "structure": {"cell": {"a": 5.716, "b": 5.85, "c": 9.915, "beta": 125.07}, "sites": [["Sr", "4e", 0.2598, 0.0474, 0.7493], ["Cd", "2a", 0, 0, 0], ["Ir", "2d", 0.5, 0, 0.5], ["O", "4e", 0.1875, 0.0257, 0.2702], ["O", "4e", 0.2668, 0.6874, 0.0399], ["O", "4e", 0.3638, 0.2289, 0.0469]], "relaxed_in": "r²SCAN", "starting_structure": "a calculated one from the Alexandria database"}, "values": {"is_altermagnet": false, "largest_spin_moment_within_a_sphere_μB": 1.17, "best_other_order_less_best_altermagnet_meV_per_magnetic_atom": -1.6}, "ground_state": {"method": "r²SCAN", "program": "dft", "energy_above_hull_meV_per_atom": 0, "magnetic_order": "antiferromagnetic"}, "notes_on_the_results": {"notes": ["In the calculated order, spins are opposed in all of the Ir–Ir pairs at 5.72 Å and in half at 5.76 Å. The real crystal's pattern can be another.", "It isn't an altermagnet, since a translation takes one spin's atoms to the other's, which makes the two spins' bands the same at every k-point. Of the orders that were searched, the best altermagnet lies 1.6 meV per Ir higher. That compares the best order of each sort on the structure and k-points of the search's rougher runs, and so leaves out what each gains by relaxing. The two oppose about the same shares of the near pairs of spins, so a list of orders by those shares may show them as one.", "The remaining notes are on the crystal's structure and ground state.", "The ground state's band edges weren't searched for again with spin–orbit coupling, so its gap with that may be too wide.", "Without a U, the gap in r²SCAN of a compound with moments on an open d shell can be several times too narrow."]}}